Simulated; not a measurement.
{"formula": "YTi6Sn4", "space_group": "R-3m", "property": "relaxed structure and formation energy", "method": {"name": "r²SCAN", "program": "dft", "known_error": "On alloys and other crystals with few anions or none in our tests, it missed measured formation enthalpies by 0.05 eV per atom and volumes by 1.5% on average. Its competing phases and elements may have used any of our builds. Put on one zero, their energies agreed within 0.13 meV per atom in nine of ten, but about one magnetic run in fifty ended in another state."}, "notes": ["A learned potential took the relaxation's first steps, and DFT finished it. No distortion of lower symmetry was looked for, except any that an order of spins or orbitals brings, so the crystal may be unstable against one.", "The values with spin–orbit coupling rest on a further run, with no atom moved and the spins started along c. All the others leave it out.", "The hull is built from a list of measured and predicted phases of these elements, in the same method. Most of those were relaxed by a learned potential and then loosely by DFT, which in a few left the potential's cell as it was.", "In our tests the cohesive energies of 22 transition metals missed by 0.4 eV per atom on average, and a compound carries its elements' errors in proportion.", "The states at the Fermi level are averaged over about 0.1 eV.", "A label such as Sn1 counts that element's sites, in the structure's order.", "The formation energy is relative to hcp Y (ferromagnetic in r²SCAN, unlike the real metal; the moments lower that metal by about 40 meV per Y atom), ω-Ti (lower in r²SCAN than its usual form) and grey Sn.", "Our list of phases has no other structure of this formula, so none was compared.", "r²SCAN puts grey tin, the reference for Sn, about 0.1 eV per atom too far below white tin, the metal (against the real difference in Mehl et al., arXiv:2010.07168). So a metal's formation energy can be about 0.1 eV too high for each Sn atom, as our fit to measured intermetallics also finds, with a wide scatter. That changes its energy above the hull only where elemental Sn is a competing phase.", "r²SCAN can give a metal moments that are too large, or that the real one lacks, and can choose the wrong order."], "structure": {"cell": {"a": 5.808, "c": 22.867}, "sites": [["Y", "3a", 0, 0, 0], ["Ti", "18h", 0.161, 0.839, 0.4379], ["Sn", "6c", 0, 0, 0.1288], ["Sn", "6c", 0, 0, 0.332]], "relaxed_in": "r²SCAN", "before_relaxation": {"source": "a calculated one from the Open Quantum Materials Database", "space_group": "R-3m", "cell": {"a": 5.755, "c": 22.869}, "sites": [["Y", "3a", 0, 0, 0], ["Ti", "18h", 0.1617, 0.8383, 0.4398], ["Sn", "6c", 0, 0, 0.1272], ["Sn", "6c", 0, 0, 0.332]]}}, "values": {"formation_energy_eV_per_atom": -0.498, "energy_above_hull_meV_per_atom": 0, "cohesive_energy_eV_per_atom": 4.61, "band_gap_eV": 0.0, "states_at_fermi_level_per_eV_per_atom": 0.63, "unenhanced_sommerfeld_coefficient_mJ_per_K2_per_mol_of_atoms": 1.49, "density_g_per_cm3": 6.34, "volume_Å3_per_atom": 20.25, "magnetic_order": "ferromagnetic", "kind_of_order_is_decided_in_this_method": true, "net_moment_μB_per_formula_unit": 6.51, "formation_energy_with_spin_orbit_eV_per_atom": -0.499, "band_gap_with_spin_orbit_eV": 0.0, "states_at_fermi_level_with_spin_orbit_per_eV_per_atom": 0.65, "dimensions_of_bonding": 3, "is_polar": false, "nearest_neighbours_Å": {"Ti–Ti": 2.81, "Ti–Sn": 2.87, "Y–Sn": 2.95}, "neighbours": {"Y": "8 Sn (2 at 2.95 and 6 at 3.35 Å, the nearest two 180° apart)", "Ti": "6 Ti (2 at 2.81, 2 at 3.00 and 2 at 3.27 Å) and 5 Sn at 2.87 to 2.96 Å", "Sn1": "9 Ti (3 at 2.87 and 6 at 2.96 Å) and 1 Y at 2.95 Å", "Sn2": "6 Ti (3 at 2.91 and 3 at 2.93 Å), 3 Y at 3.35 Å and 3 Sn at 3.35 Å"}, "shortest_distances_of_other_pairs_Å": {"Y–Ti": 3.76}, "lowest_mixture_of_other_formulas": [{"formula": "Y2Ti3Sn4", "space_group": "Pnma", "share_of_atoms": 0.409, "formation_energy_eV_per_atom": -0.627, "structure_is_by_analogy": true}, {"formula": "Ti2Sn", "space_group": "P6_3/mmc", "share_of_atoms": 0.409, "formation_energy_eV_per_atom": -0.382, "structure_is_from": "the Materials Project"}, {"formula": "Ti3Sn", "space_group": "Pm-3n", "share_of_atoms": 0.182, "formation_energy_eV_per_atom": -0.344, "structure_is_by_analogy": true}], "energy_above_that_mixture_meV_per_atom": -23}, "notes_on_the_results": {"notes": ["The relaxed crystal is itself among the listed phases, one from OQMD."]}, "run_times": {"relaxation_and_ground_state": ["The learned potential PET-MAD, first guess at the structure, which DFT may not use (11 atoms): 15 s on 4 vCPUs (AMD EPYC).", "r²SCAN single point, 5 runs (11 atoms): from 11 s (49 k-points, spin-polarised) to 34 s (196 k-points, spin-polarised, light settings) on 4 vCPUs (AMD EPYC), summing to 1.8 min.", "r²SCAN single point, 7 runs (spin-polarised): from 13 s (22 atoms, 98 k-points, light settings) to 45 s (22 atoms, 392 k-points) on 16 vCPUs, summing to 2.9 min.", "r²SCAN relaxation, 2 runs (spin-polarised, 5 steps): 20 s (11 atoms, 196 k-points) and 20 s (22 atoms, 100 k-points) on 16 vCPUs (AMD EPYC).", "r²SCAN single point, 6 runs (spin-polarised, light settings): from 1.9 min to 4.6 min (both of those: 22 atoms, 128 k-points) on 16 vCPUs (AMD EPYC), summing to 19 min.", "r²SCAN single point with band energies (11 atoms, 784 k-points, bands at 151 k-points, spin-polarised): 31 s on 16 vCPUs (AMD EPYC).", "r²SCAN single point with density of states (11 atoms, 108 k-points, 864-point k-mesh for the density of states, spin-polarised): 16 s on 16 vCPUs (AMD EPYC).", "r²SCAN+SOC single point with density of states (11 atoms, 108 k-points, 864-point k-mesh for the density of states): 2.2 min on 16 vCPUs (AMD EPYC).", "Together these used 6.8 vCPU-hours."]}}